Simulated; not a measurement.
{"formula": "ZrAuSb2", "space_group": "Amm2", "property": "Mössbauer parameters", "of": {"nucleus": "197Au"}, "method": {"name": "r²SCAN", "program": "dft", "known_error": "Those of linear gold(I) were 11 to 38% too small, and those of square-planar gold(III) up to 1.9 mm/s off, most of all where the measured one is near zero."}, "notes": ["Spin–orbit coupling is left out, which can move the gradients at and beside Au and Sb. In our tests it moved some heavy elements' by next to nothing, and Bi's in Bi₂Se₃ by over half.", "The line was fitted to shifts from −1.47 to +2.45 mm/s, so one outside that range may be further off."], "values": {"sites": {"Au": {"isomer_shift_mm_per_s": null, "quadrupole_splitting_mm_per_s": -1.23, "Vzz_1e21_V_per_m2": -10.7, "asymmetry": 0.72, "Vzz_axis": "along a"}}}, "structure": {"cell": {"a": 4.25, "b": 3.907, "c": 11.104}, "sites": [["Zr", "2a", 0, 0, 0], ["Au", "2b", 0.5, 0, 0.1804], ["Sb", "2a", 0, 0, 0.7161], ["Sb", "2b", 0.5, 0, 0.4307]], "relaxed_in": "r²SCAN", "starting_structure": "a calculated one from the Alexandria database"}, "ground_state": {"method": "r²SCAN", "program": "dft", "energy_above_hull_meV_per_atom": 53, "magnetic_order": "none"}, "notes_on_the_results": {"notes": ["The parameters are for atoms at rest. Velocities are for the γ ray of 77.3 keV. The splitting has the sign of eQVzz, for the ground level's tabulated quadrupole moment Q of +547 mb (Stone, IAEA, INDC(NDS)-0833, 2021).", "At Au the isomer shift comes out as +4.11 mm/s.", "By Löwdin's projections in the DFT code, Au's d orbitals hold 9.59 electrons, and dxy + dx²−y² − (dxz + dyz)/2 − dz² is +0.03, with z along the axis of Vzz. These counts move charge from anions to cations, so they compare only between sites with like neighbours, and to about 0.03 electron. A positive imbalance makes Vzz more positive, but uneven p orbitals, which aren't counted, often outweigh it.", "The isomer shift is against a source in Pt, from the density at the nucleus by a straight line that is fitted to the measured shifts of 12 sites. It misses those by nearly a fifth of their range, so the shift isn't given as a value.", "The remaining notes are on the crystal's structure and ground state.", "The crystal's relaxation began in space group Cm with 4 atoms in the primitive cell, and ended within 0.03 Å of the higher symmetry of space group Amm2."]}, "run_times": {"this_property": ["r²SCAN single point with electric field gradients (4 atoms, 10,800 k-points): 75 s on 16 vCPUs (Intel Xeon).", "r²SCAN single point with electric field gradients on a coarser k-mesh as a check (4 atoms, 4,200 k-points): 3.2 min on 4 vCPUs (Intel Xeon).", "r²SCAN single point (4 atoms, 2,352 k-points): 25 s on 16 vCPUs (AMD EPYC).", "Together these used 39 vCPU-minutes."]}}